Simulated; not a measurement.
{"formula": "C20H11ClN2O2", "space_group": "P-1", "property": "electric field gradients and quadrupole couplings", "method": {"name": "r²SCAN+rVV10", "program": "dft", "known_error": "In our tests on 74 crystals, 83 quadrupole couplings of various elements lay typically 10% from the measured ones, and within 25% four times in five, though small ones can be far off."}, "notes": ["The gradients are for atoms at rest. Vzz is the tensor's principal value of largest size. A coupling is the size of eQVzz/h, for the isotope's tabulated quadrupole moment Q (Stone, IAEA, INDC(NDS)-0833, 2021). A site's number counts its element's sites in the structure's order.", "Our tests had no ²H, and no ¹⁴N in a molecule. Where water or a CH₃, NH₃ or NH₄ group turns, a measured coupling is an average, and can be far smaller.", "The remaining notes are on the crystal's structure and ground state.", "In a crystal of molecules, the gap in r²SCAN+rVV10 was typically 35 to 45% narrower than by G₀W₀ in our tests."], "caution": "Some of these results are doubtful; see the notes after them.", "values": {"sites": {"C1": {"Vzz_1e21_V_per_m2": 2.97, "asymmetry": 0.11}, "C2": {"Vzz_1e21_V_per_m2": 3.19, "asymmetry": 0.11}, "C3": {"Vzz_1e21_V_per_m2": 2.72, "asymmetry": 0.32}, "C4": {"Vzz_1e21_V_per_m2": -3.39, "asymmetry": 0.78}, "C5": {"Vzz_1e21_V_per_m2": 3.01, "asymmetry": 0.26}, "C6": {"Vzz_1e21_V_per_m2": 2.41, "asymmetry": 0.3}, "C7": {"Vzz_1e21_V_per_m2": 2.75, "asymmetry": 0.27}, "C8": {"Vzz_1e21_V_per_m2": -2.62, "asymmetry": 0.78}, "C9": {"Vzz_1e21_V_per_m2": 2.53, "asymmetry": 0.15}, "C10": {"Vzz_1e21_V_per_m2": -3.1, "asymmetry": 0.88}, "C11": {"Vzz_1e21_V_per_m2": -3.41, "asymmetry": 0.7}, "C12": {"Vzz_1e21_V_per_m2": 2.6, "asymmetry": 0.28}, "C13": {"Vzz_1e21_V_per_m2": 3.42, "asymmetry": 0.17}, "C14": {"Vzz_1e21_V_per_m2": 1.58, "asymmetry": 0.82}, "C15": {"Vzz_1e21_V_per_m2": -3.39, "asymmetry": 0.52}, "C16": {"Vzz_1e21_V_per_m2": 3.37, "asymmetry": 0.09}, "C17": {"Vzz_1e21_V_per_m2": 1.85, "asymmetry": 0.56}, "C18": {"Vzz_1e21_V_per_m2": 2.63, "asymmetry": 0.95}, "C19": {"Vzz_1e21_V_per_m2": 2.74, "asymmetry": 0.15}, "C20": {"Vzz_1e21_V_per_m2": -2.63, "asymmetry": 0.46}, "H1": {"Vzz_1e21_V_per_m2": 2.79, "asymmetry": 0.07, "isotope": "2H", "quadrupole_coupling_size_MHz": 0.193, "highest_NQR_line_MHz": 0.148}, "H2": {"Vzz_1e21_V_per_m2": 2.79, "asymmetry": 0.07, "isotope": "2H", "quadrupole_coupling_size_MHz": 0.193, "highest_NQR_line_MHz": 0.148}, "H3": {"Vzz_1e21_V_per_m2": 2.81, "asymmetry": 0.07, "isotope": "2H", "quadrupole_coupling_size_MHz": 0.195, "highest_NQR_line_MHz": 0.149}, "H4": {"Vzz_1e21_V_per_m2": 2.9, "asymmetry": 0.07, "isotope": "2H", "quadrupole_coupling_size_MHz": 0.2, "highest_NQR_line_MHz": 0.154}, "H5": {"Vzz_1e21_V_per_m2": 2.84, "asymmetry": 0.06, "isotope": "2H", "quadrupole_coupling_size_MHz": 0.196, "highest_NQR_line_MHz": 0.15}, "H6": {"Vzz_1e21_V_per_m2": 2.88, "asymmetry": 0.06, "isotope": "2H", "quadrupole_coupling_size_MHz": 0.199, "highest_NQR_line_MHz": 0.153}, "H7": {"Vzz_1e21_V_per_m2": 2.86, "asymmetry": 0.04, "isotope": "2H", "quadrupole_coupling_size_MHz": 0.198, "highest_NQR_line_MHz": 0.15}, "H8": {"Vzz_1e21_V_per_m2": 2.9, "asymmetry": 0.06, "isotope": "2H", "quadrupole_coupling_size_MHz": 0.2, "highest_NQR_line_MHz": 0.153}, "H9": {"Vzz_1e21_V_per_m2": 2.87, "asymmetry": 0.07, "isotope": "2H", "quadrupole_coupling_size_MHz": 0.198, "highest_NQR_line_MHz": 0.152}, "H10": {"Vzz_1e21_V_per_m2": 2.88, "asymmetry": 0.05, "isotope": "2H", "quadrupole_coupling_size_MHz": 0.199, "highest_NQR_line_MHz": 0.152}, "H11": {"Vzz_1e21_V_per_m2": 2.9, "asymmetry": 0.06, "isotope": "2H", "quadrupole_coupling_size_MHz": 0.201, "highest_NQR_line_MHz": 0.153}, "O1": {"Vzz_1e21_V_per_m2": -14.8, "asymmetry": 0.2, "isotope": "17O", "quadrupole_coupling_size_MHz": 9.15, "highest_NQR_line_MHz": 2.72}, "O2": {"Vzz_1e21_V_per_m2": -19.5, "asymmetry": 0.84, "isotope": "17O", "quadrupole_coupling_size_MHz": 12.0, "highest_NQR_line_MHz": 3.27}, "N1": {"Vzz_1e21_V_per_m2": -7.96, "asymmetry": 0.13, "isotope": "14N", "quadrupole_coupling_size_MHz": 3.93, "highest_NQR_line_MHz": 3.08}, "N2": {"Vzz_1e21_V_per_m2": -7.12, "asymmetry": 0.17, "isotope": "14N", "quadrupole_coupling_size_MHz": 3.52, "highest_NQR_line_MHz": 2.79}, "Cl": {"Vzz_1e21_V_per_m2": 35.1, "asymmetry": 0.13, "Vzz_axis": "towards a neighbouring C", "isotope": "35Cl", "quadrupole_coupling_size_MHz": 69.4, "highest_NQR_line_MHz": 34.8}}}, "structure": {"cell": {"a": 8.759, "b": 9.143, "c": 10.461, "alpha": 68.07, "beta": 88.58, "gamma": 70.41}, "sites": [["C", "2i", 0.0343, 0.3388, 0.1929], ["C", "2i", 0.0725, 0.28, 0.0868], ["C", "2i", 0.1377, 0.4007, 0.2379], ["C", "2i", 0.145, 0.0361, 0.689], ["C", "2i", 0.1754, 0.0525, 0.8117], ["C", "2i", 0.2174, 0.2784, 0.0293], ["C", "2i", 0.237, 0.8972, 0.6622], ["C", "2i", 0.2819, 0.4018, 0.179], ["C", "2i", 0.306, 0.929, 0.9066], ["C", "2i", 0.3107, 0.6377, 0.2164], ["C", "2i", 0.3213, 0.3376, 0.0765], ["C", "2i", 0.3376, 0.3713, 0.5811], ["C", "2i", 0.3488, 0.849, 0.2931], ["C", "2i", 0.3676, 0.7711, 0.7584], ["C", "2i", 0.402, 0.7911, 0.8794], ["C", "2i", 0.4033, 0.2181, 0.5684], ["C", "2i", 0.4115, 0.6915, 0.2839], ["C", "2i", 0.4293, 0.4186, 0.6564], ["C", "2i", 0.4411, 0.8944, 0.3663], ["C", "2i", 0.4503, 0.6162, 0.7339], ["H", "2i", -0.0107, 0.2369, 0.048], ["H", "2i", 0.0781, 0.6596, 0.7608], ["H", "2i", 0.0974, 0.1603, 0.8311], ["H", "2i", 0.1057, 0.4514, 0.3174], ["H", "2i", 0.2093, 0.8836, 0.568], ["H", "2i", 0.2155, 0.4571, 0.5343], ["H", "2i", 0.227, 0.9322, 0.2439], ["H", "2i", 0.2529, 0.2331, 0.9471], ["H", "2i", 0.3349, 0.9376, 1.003], ["H", "2i", 0.3319, 0.1839, 0.5087], ["H", "2i", 0.3928, 1.0166, 0.3734], ["O", "2i", 0.1715, 0.7227, 0.1608], ["O", "2i", 0.4689, 0.328, 0.0227], ["N", "2i", 0.3605, 0.5681, 0.6729], ["N", "2i", 0.3851, 0.4719, 0.2214], ["Cl", "2i", 0.0078, 0.8029, 0.4374]], "relaxed_in": "r²SCAN+rVV10", "starting_structure": "a measured one from the Crystallography Open Database"}, "ground_state": {"method": "r²SCAN+rVV10", "program": "dft", "energy_above_hull_meV_per_atom": 279, "magnetic_order": "none"}, "notes_on_the_results": {"notes": ["By Löwdin's projections, Cl's p orbital along the axis of Vzz holds 1.27 electrons, and the two across it 1.94 each on average. These counts move charge from anions to cations, so they compare only between sites with like neighbours, and to about 0.03 electron. In our tests such counts followed large changes of a gradient, but not always those of about 10%.", "Where the asymmetry is near 1, Vzz's sign and axis say little.", "The remaining notes are on the crystal's structure and ground state.", "Its volume ends 6% smaller than in the measured structure from which it began. The calculation leaves out thermal and zero-point expansion."]}, "run_times": {"this_property": ["r²SCAN+rVV10 single point with electric field gradients (72 atoms, 60 k-points): 26 s on 16 vCPUs (Intel Xeon).", "r²SCAN+rVV10 single point (72 atoms, 60 k-points): 77 s on 16 vCPUs (Intel Xeon).", "Together these used 27 vCPU-minutes."]}}